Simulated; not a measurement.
{"formula": "Cu2HgSiTe4", "space_group": "I-42m", "property": "core-level shift in X-ray photoemission", "of": {"line": "Hg 4f", "reference": "mercury, in space group 166"}, "method": {"name": "r²SCAN without spin–orbit coupling, with a core electron taken out of one atom in a supercell of 64 atoms, and the valence electrons relaxed (ΔSCF). Our own script subtracts the reference crystal's result", "program": "VASP 6.6.1, with our DFT code and pydefect 0.10.1 for a charged supercell's images", "known_error": "In our tests on 31 lines of mostly covalent crystals with a gap and no oxygen or halogen, it missed the measured shifts by 0.3 eV on average, usually too high, and by about 0.9 in diamond, AlN and ZnS, while in ionic oxides most shifts were about 1 eV too high."}, "notes": ["The hole leaves the supercell charged. The screening part includes a correction of +0.13 eV for its periodic images, with the electrons' permittivity of 13.4 to 13.7 that our DFT code gives in r²SCAN.", "Counted from the valence band's top, as the known error's measurements of such crystals are too, a shift tells as much of that top as of the atom's charge. Counted from the Fermi level, as most spectra are, the line would lie higher by up to that top's real distance from the conduction band. The top is r²SCAN's, whose error differs between kinds of state, so a small shift between two crystals with unlike tops may be the functional's.", "If the valence band's top is mainly of the p states of Te, spin–orbit coupling would raise it, and the shift with it, by tenths of an eV.", "A positive shift is a higher binding energy than the reference's. The initial-state part is from the level's depth in the ground state, and the screening part is positive where the hole is screened less well than in the reference. Satellites, vibrations and surfaces are left out.", "The level's depth is from the crystal's own cell, and the screening part from two runs of the supercell with the same settings, with the hole and without. There the hole's atom is a species of its own, and the others may have softer PAW files.", "The reference was calculated at its measured structure.", "The remaining notes are on the crystal's structure and ground state.", "The ground state's two gaps alone don't show whether spin–orbit coupling has inverted the bands.", "r²SCAN+rVV10 puts Cu's and Ag's filled d levels too high, so such a compound's gap is typically 0.6 to 1.1 eV too narrow, and can close.", "With spin–orbit coupling a gap in r²SCAN+rVV10 is usually too narrow, unless the bands are inverted, so it needn't be nearer the real one than the gap without."], "caution": "Some of these results are doubtful; see the notes after them.", "values": {"binding_energy_from_the_valence_band_top_eV": 100.29, "binding_energy_shift_eV": 0.39, "initial_state_part_eV": 0.04, "screening_part_eV": 0.35, "counted_from": "the valence band's top", "reference_counted_from": "the Fermi level"}, "structure": {"cell": {"a": 6.116, "c": 11.78}, "sites": [["Cu", "4d", 0, 0.5, 0.25], ["Hg", "2a", 0, 0, 0], ["Si", "2b", 0, 0, 0.5], ["Te", "8i", 0.2295, 0.2295, 0.3646]], "relaxed_in": "r²SCAN+rVV10", "starting_structure": "a calculated one from the Materials Project"}, "ground_state": {"method": "r²SCAN+rVV10", "program": "our DFT code", "energy_above_hull_meV_per_atom": 0, "magnetic_order": "none"}, "notes_on_the_results": {"notes": ["In r²SCAN, whose gaps are usually too narrow, the hole pulls an empty level down to the valence band, and 0.1 electrons fall into it. That makes the energy less sure than usual. If a real hole does so too, its line has satellites, and this is the energy of its best screened part."]}, "run_times": {"this_property": ["Our DFT code, r²SCAN DFPT permittivity and Born charges with their ground state (8 atoms, 147 k-points, 10×10×10 k-mesh for the density and further k-points of its own for the field's response): 62 s on 16 vCPUs (AMD EPYC).", "pydefect, image-charge correction: 2 s on 4 vCPUs (AMD EPYC).", "Its runs, timed or not, include those on its reference."]}}